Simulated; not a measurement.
{"formula": "Sc5Ni2Ag", "space_group": "I4/mcm", "property": "a calculation that gave no result", "of": {"calculation": "the spins' linear response", "settings": {"transition": "Curie", "functional": "r2SCAN"}}, "method": {"name": "the spins' linear response, for the crystal as relaxed in r²SCAN", "program": "dft"}, "caution": "The crystal's structure or ground state is in some doubt; see the notes after the results.", "structure": {"cell": {"a": 7.196, "c": 11.977}, "sites": [["Sc", "4c", 0, 0, 0], ["Sc", "16l", 0.1592, 0.6592, 0.1367], ["Ni", "8h", 0.3697, 0.8697, 0], ["Ag", "4a", 0, 0, 0.25]], "relaxed_in": "r²SCAN", "starting_structure": "a calculated one from the Alexandria database"}, "ground_state": {"method": "r²SCAN", "program": "dft", "energy_above_hull_meV_per_atom": 28, "magnetic_order": "ferromagnetic", "kind_of_order_is_decided_in_this_method": false}, "notes_on_the_results": {"notes": ["The calculation in r²SCAN gave no ordering temperature. The response couldn't be completed, as happens where a moment dies on the finer mesh or the state is unstable, so there are no values.", "The remaining notes are on the crystal's structure and ground state.", "The magnetic order is undecided, since a rougher run with opposed spins, which are slight within the atomic spheres, ended near or below parallel spins and wasn't followed up. DFT often gives a metal weak moments that the real one lacks, so this one's may not be real."]}, "run_times": {"this_calculation": ["r²SCAN single point (16 atoms, 75 k-points, spin-polarised, light settings): 60 s on 4 vCPUs (Intel Xeon).", "r²SCAN single point with exchange couplings, stopped by an error (16 atoms, 7×7×7 k-mesh, spin-polarised): 24 min on 16 vCPUs (Intel Xeon).", "Together these used 6.4 vCPU-hours."]}}